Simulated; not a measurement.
{"formula": "Mn2VCl6", "space_group": "C2/m", "property": "magnetic ordering temperature, exchange couplings and magnons", "method": {"name": "r²SCAN+U+rVV10 (U = 1.7 eV on Mn and 1 eV on V) fit to collinear orders' energies, with a classical Monte Carlo", "program": "The DFT code and UppASD 6.0.2", "known_error": "On oxides and fluorides with a U it was mostly too low, and came within a quarter of the measured ordering temperature for 7 of 9 in our first test but only 1 of 11 in a second, where it gave 0.1 to 2 times the measured one, and it was far too high for a ferromagnetic iodide."}, "notes": ["These values belong to the calculated collinear order, which may well not be the real one, and another order would have others.", "The couplings are from the energies of collinear orders, with the relaxed crystal held. 33 runs were made, in cells of up to 27 atoms. The k-meshes have 60 to 160 points.", "The Curie–Weiss temperature is much rougher than an ordering temperature, and can have the wrong sign where couplings compete.", "A coupling's neighbours are the number of such pairs that an atom of its first site has, on average.", "With a U the couplings and magnons may still be too strong. Classical spins order too low, which can hide that in the temperature.", "The remaining notes are on the crystal's structure and ground state.", "In our tests on five chlorides and bromides, the gap in r²SCAN with a U was up to 1.5 eV too narrow.", "r²SCAN+U+rVV10 can choose the wrong magnetic order, or give one to a crystal that really has none."], "caution": "Some of these results are doubtful; see the notes after them.", "values": {"neel_temperature_K": 12, "mean_field_temperature_K": 35, "curie_weiss_temperature_K": -30, "model_keeps_the_order": true, "magnon_bandwidth_meV": null, "mean_spins_with_what_they_induce_μB": {"Mn": 5.0, "V": 3.0}, "chief_couplings": [{"pair": "Mn–V", "distance_Å": 3.63, "neighbours": 2, "spins": "opposed", "J_meV": -3.7}, {"pair": "Mn–V", "distance_Å": 6.2, "neighbours": 2, "spins": "parallel", "J_meV": -0.02}, {"pair": "Mn–V", "distance_Å": 6.33, "neighbours": 3, "spins": "opposed", "J_meV": -0.04}, {"pair": "Mn–V", "distance_Å": 7.32, "neighbours": 2, "spins": "opposed", "J_meV": -0.01}, {"pair": "Mn–Mn", "distance_Å": 3.67, "neighbours": 2, "spins": "parallel", "J_meV": 0.49}, {"pair": "Mn–Mn", "distance_Å": 3.7, "neighbours": 2, "spins": "parallel", "J_meV": 0.72}, {"pair": "Mn–Mn", "distance_Å": 7.18, "neighbours": 2, "spins": "opposed", "J_meV": -0.13}, {"pair": "Mn–Mn", "distance_Å": 7.18, "neighbours": 2, "spins": "opposed", "J_meV": -0.06}, {"pair": "Mn–Mn", "distance_Å": 7.25, "neighbours": 2, "spins": "parallel", "J_meV": -0.17}, {"pair": "Mn–Mn", "distance_Å": 7.34, "neighbours": 2, "spins": "parallel", "J_meV": -0.13}, {"pair": "V–V", "distance_Å": 3.67, "neighbours": 2, "spins": "parallel", "J_meV": -3.67}, {"pair": "V–V", "distance_Å": 7.34, "neighbours": 2, "spins": "parallel", "J_meV": -0.23}]}, "structure": {"cell": {"a": 15.672, "b": 3.668, "c": 7.181, "beta": 101.99}, "sites": [["Mn", "4i", 0.3345, 0, 0.67], ["V", "2a", 0, 0, 0], ["Cl", "4i", 0.1628, 0, 0.0848], ["Cl", "4i", 0.1684, 0, 0.5759], ["Cl", "4i", 0.4997, 0, 0.7624]], "relaxed_in": "r²SCAN+U+rVV10 (U = 1.7 eV on Mn and 1 eV on V)", "starting_structure": "a calculated one from the Alexandria database"}, "ground_state": {"method": "r²SCAN+U+rVV10", "program": "dft", "energy_above_hull_meV_per_atom": 0, "magnetic_order": "antiferromagnetic", "kind_of_order_is_decided_in_this_method": false}, "notes_on_the_results": {"notes": ["They are fitted to E = −Σ J e·e over pairs of unit vectors, so a positive J favours parallel spins. There are 20 couplings, out to 7.3 Å, which take in those of longer bonds. Of the couplings, 7 are too small to tell from none, and taken as none. The fit misses the energies by 0.02 meV per spin, where those energies span 11 meV per spin.", "All of one atom's couplings add up to: Mn +9.70, V +7.23 meV. In such a sum each counts as positive where it favours this order. In the model, parallel spins lie 10 meV per spin above this order, with the structure held.", "This order isn't quite stable in the model, but cooling it in UppASD finds nothing that is lower by a thousandth of its energy.", "In one direction its order has next to no stiffness, since its layers or chains are hardly coupled or since couplings cancel, and a lone layer or chain of such spins never quite orders. So the Monte Carlo's figure is only an estimate: the temperature at which the order spreads across the finite sample that was simulated, or across one of its layers. Whether and where the real crystal orders would depend on its anisotropy and on quantum fluctuations, which are left out.", "Since this order isn't stable in the model, it has no magnons.", "With the same couplings, quantum spins that all had one S would have mean-field and Curie–Weiss temperatures (S + 1)/S times as large as these classical ones. But the model's moments differ in size, and if the real spins do too, no such factor holds.", "The remaining notes are on the crystal's structure and ground state.", "The magnetic order is undecided, since the lowest states are too close to rank with confidence.", "The gap depends on the order: in r²SCAN+U+rVV10 and on the same k-points, another state, with a net moment of 7.0 μB per formula unit, has a gap that is 0.09 eV narrower."]}, "run_times": {"this_property": ["r²SCAN+U+rVV10 single point, 33 runs (spin-polarised): from 33 s (18 atoms, 80 k-points) to 15 min (27 atoms, 60 k-points) on 4 vCPUs (Intel Xeon), summing to 71 min.", "UppASD, classical Heisenberg Monte Carlo temperature scan with the model's ground state (6 spins and 64 couplings per cell, supercells of some thousands of spins): 53 s on 16 vCPUs (AMD EPYC).", "Together these used 5.0 vCPU-hours."]}}